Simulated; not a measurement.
{"property": "XPS core-level shifts at a defect", "host": "bixbyite Y₂O₃", "formula": "Y2O3", "space_group": "Ia-3", "defect": "Ge on a site of Y", "symbol": "Ge_Y(-1)", "charge": -1, "series": ["Core-level shifts of Ge in bixbyite Y₂O₃", "Core-level shifts of the host's atoms around a guest on a site of Y in bixbyite Y₂O₃"], "method": "Every value is calculated by DFT, and not measured, in the plane-wave PAW program VASP 6.6.1. The cell has 160 sites, on a lattice from r²SCAN in our DFT code, with one mean-value k-point, a cutoff of 410 eV, a finer grid for the density than usual and the PAW files Ge_d_GW, O and Y_sv. The start is the lowest state of this charge in an earlier search of many sites, shapes and spins, in r²SCAN and HSE06. Its relaxation is in the meta-GGA r²SCAN, as a closed shell. That state's bonds, charges and core levels are used to choose at most three atoms, within 5.5 Å of the defect. On that structure, r²SCAN, the screened hybrid HSE06 and the GGA PBEsol give each one's binding energy as the difference of two total energies (ΔSCF), without and with a whole core hole. Its electron leaves the cell, the valence electrons relax, and the atoms and the other core electrons are held. The hole has no spin, and there is no spin–orbit coupling. Such an energy holds a constant of the PAW file, so only its shift is given, from a reference in the same supercell. Our own code aligns each cell with the perfect one by its far atoms' core levels, and takes out the potential of a charged defect's images, as Kumagai and Oba's point charges (Phys. Rev. B 89, 195205) in the crystal's calculated static permittivity. Bader charges are from critic2, with the smooth valence density summed in the whole density's basins, so they can differ from all-electron ones. The warm-ups start from neutral atoms' density, which in a charged cell draws a harmless warning from VASP's mixer (BRMIX).", "definitions": "A positive shift is to a higher binding energy. It's that between two peaks of one sample, with one Fermi level, in the limit of few defects. A defect that moves the Fermi level also moves all the peaks together, which isn't counted. A charged defect's own potential is counted, with no screening by free carriers or by a nearby defect of the other sign. The initial-state part is from the Kohn–Sham core level in the ground state, and the screening part is the rest, which is negative where the electrons screen the hole better than at the reference. The final state is the one that an SCF with a closed shell reached, and there are no satellites, widths or intensities. Few atoms lie beside a dilute defect, so a shift doesn't show that its peak could be seen. A small v is a vacancy.", "lab_check": "This method missed its lab check, whose mark was a mean miss of 25%. On 36 shifts of a host's atom with one or two known bonds changed, r²SCAN's mean miss was 0.63 eV, or 56% of the measured shifts' mean size (59% in HSE06 and 52% in PBEsol). Of the 34 that were measured at 0.3 eV or more, it gave 33 the right sign and 1 almost no shift, but it gave the smaller shift of Si–H in silicon the wrong sign. All are lines of O, C, Si, Ge or As, so no metal's line was checked, and none was measured at a lone defect in a bulk crystal. They are of the same bond at a surface, at an interface or in a film, where its strain, screening and charge differ. Our shift was too large in 13 of the 14 where our defect was charged (mostly O–H), and too small in 15 of the 22 where it was neutral. On 6 shifts between two forms of a guest, mostly in heavily doped or implanted samples, r²SCAN's mean miss was 2.55 eV (89%), with every sign right. Most of that miss is from two shifts in SiO₂ between forms of opposite charge, which it made about 2.5 times too large.", "known_error": "In our tests in r²SCAN, a cell about twice as large moved 35 shifts at 16 charged defects by a mean 0.02 eV (1.5% of their mean size) and at most 0.08, and 12 shifts at 6 neutral ones by a mean 0.04 eV (6%) and at most 0.15, at a deep defect in silicon. A cutoff of 600 eV with harder PAW files for the light elements moved 20 shifts by a mean 0.01 eV (0.7%). Like atoms' core levels in the perfect cells differ by up to 0.04 eV, and mostly by under 0.01, so a shift of under 0.1 eV means little. Searching 61 defects again, with three times the random moves, found a lower state at 7 of their 183 stable charges (4%).", "lines": [{"line": "Ge 2p", "atom": "Ge1", "which": "the defect's own Ge", "neighbours_in_r²SCAN": "3 O at 2.01 to 2.06 Å", "Bader_charge_in_r²SCAN_e": 1.28, "against": "the line of Ge_Y(+1) in the same crystal", "shift_eV": {"r²SCAN": -1.78, "HSE06": -1.77, "PBEsol": -1.62}, "agreement_between_methods": "The three methods agree on the sign. They span 0.16 eV, or 9% of their mean size.", "parts_in_r²SCAN_eV": {"initial_state": -1.66, "screening": -0.12}, "alignment_and_images_included_in_r²SCAN_eV": -0.47, "reference_sites_in_r²SCAN": [{"neighbours": "4 O at 1.82 Å", "Bader_charge_e": 2.39}]}, {"line": "O 1s", "atom": "O2", "which": "the O whose bonds the defect changes most, or one of several such, which is on or near a site of its own, 2.0 Å from the nearest part of the defect", "neighbours_in_r²SCAN": "1 Ge at 2.01 Å and 3 Y at 2.26 to 2.33 Å", "Bader_charge_in_r²SCAN_e": -1.43, "against": "the line of O in the perfect crystal", "shift_eV": {"r²SCAN": 0.09, "HSE06": 0.09, "PBEsol": 0.07}, "agreement_between_methods": "The three methods agree that it's within 0.1 eV of zero. They span 0.02 eV.", "parts_in_r²SCAN_eV": {"initial_state": 0.24, "screening": -0.15}, "alignment_and_images_included_in_r²SCAN_eV": -0.25, "reference_sites_in_r²SCAN": [{"neighbours": "4 Y at 2.25 to 2.33 Å", "Bader_charge_e": -1.47}]}, {"line": "O 1s", "atom": "O7", "which": "of the O at and around the defect, the one with the largest initial-state shift, which is on or near a site of its own, 2.9 Å from the nearest part of the defect", "neighbours_in_r²SCAN": "3 Y at 2.15 to 2.26 Å", "Bader_charge_in_r²SCAN_e": -1.42, "against": "the line of O in the perfect crystal", "shift_eV": {"r²SCAN": -1.05, "HSE06": -1.09, "PBEsol": -0.97}, "agreement_between_methods": "The three methods agree on the sign. They span 0.12 eV, or 12% of their mean size.", "parts_in_r²SCAN_eV": {"initial_state": -0.89, "screening": -0.16}, "alignment_and_images_included_in_r²SCAN_eV": -0.24, "reference_sites_in_r²SCAN": [{"neighbours": "4 Y at 2.25 to 2.33 Å", "Bader_charge_e": -1.47}]}], "structure_in_r²SCAN": {"shape": "One Ge lies 0.35 Å from a 6-fold site of Y, with 3 O at 2.01 to 2.06 Å. The site of Y that holds Ge is of kind 1 of 2, which has 6 O at 2.28 Å in the perfect crystal.", "largest_force_eV_per_Å": 0.03, "triplet_above_the_closed_shell_at_this_structure_and_k_point_eV": 3.23, "nearest_and_most_shifted_atoms": {"columns": "atom, x, y and z (Å from the defect's middle), Bader charge (e), and initial-state shift (eV; Ge 2p, O 1s and Y 3d) from its own site in the perfect crystal, or for one of the defect's own atoms from its reference", "rows": ["Ge1 0.000 0.000 0.000 +1.28 -1.66", "O2 -1.359 -1.241 0.814 -1.43 +0.24", "O3 -0.875 1.510 1.090 -1.43 +0.16", "O4 1.412 -0.879 1.224 -1.42 +0.16", "O5 -1.401 1.402 -1.988 -1.42 -0.82", "O6 1.400 -1.604 -1.831 -1.42 -0.84", "O7 1.839 1.653 -1.541 -1.42 -0.89", "Y8 -2.202 0.132 2.405 +2.19 -0.19", "Y9 0.123 -2.543 2.057 +2.20 -0.17", "Y10 -2.488 2.416 -0.339 +2.20 -0.18", "Y11 2.774 -2.182 -0.306 +2.19 -0.43", "Y12 0.174 2.760 -2.589 +2.20 -0.55", "Y13 2.425 0.100 -2.922 +2.20 -0.54", "Y14 -2.518 -2.855 -0.305 +2.20 -0.09", "Y15 0.138 2.773 2.696 +2.20 -0.09", "Y16 3.108 0.155 2.354 +2.20 -0.12", "Y17 0.140 -2.523 -3.309 +2.19 -0.44", "Y18 2.788 3.140 -0.317 +2.19 -0.44"]}, "references": {"Ge_Y(+1)": "One Ge lies on a 6-fold site of Y, with 4 O at 1.82 Å. The site of Y that holds Ge is of kind 2 of 2, which has 6 O at 2.25 to 2.33 Å in the perfect crystal."}, "primitive_cell_Å": ["5.3045 5.3045 5.3045", "5.3045 -5.3045 -5.3045", "-5.3045 5.3045 -5.3045"], "supercell_matrix": [[-1, 1, 0], [0, -1, 1], [1, 2, 1]], "nearest_image_Å": 15}, "run_times": ["r²SCAN relaxation in VASP, with core levels and a triplet's single point, 2 runs (160 atoms): 1,400 to 1,957 s each on 16 vCPUs (AMD EPYC).", "r²SCAN relaxation of the perfect cell in VASP, with core levels (160 atoms): 748 s on 16 vCPUs (AMD EPYC).", "r²SCAN single point in VASP, and its Bader charges in critic2, 3 runs (160 atoms): 571 to 1,003 s each on 16 vCPUs (AMD EPYC).", "r²SCAN single points without a core hole and with each, in VASP, from a semilocal warm-up, 3 runs (160 atoms): 994 to 1,775 s each on 16 vCPUs (AMD EPYC, Intel Xeon).", "HSE06 single point without a core hole, in VASP, from a semilocal warm-up, 3 runs (160 atoms): 4,064 to 5,679 s each on 16 vCPUs (AMD EPYC, Intel Xeon).", "HSE06 single point with a core hole, in VASP, from a semilocal warm-up, 5 runs (160 atoms): 2,953 to 4,735 s each on 16 vCPUs (AMD EPYC, Intel Xeon).", "PBEsol single points without a core hole and with each, in VASP, from a semilocal warm-up, 3 runs (160 atoms): 345 to 751 s each on 16 vCPUs (AMD EPYC).", "PBEsol single point without a core hole, in VASP, from a semilocal warm-up (160 atoms): 372 s on 16 vCPUs (AMD EPYC)."]}